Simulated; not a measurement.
{"formula": "CsRbB2Cl8", "space_group": "P-3", "property": "band gap", "method": {"name": "HSE06, without phonons or spin–orbit coupling, but for the values that name the coupling", "program": "dft"}, "values": {"band_gap_eV": 7.28, "gap_type": "direct", "valence_top_at": "Γ", "conduction_bottom_at": "Γ", "least_direct_gap_eV": 7.28, "band_gap_with_spin_orbit_eV": 7.25}, "structure": {"cell": {"a": 6.254, "c": 9.726}, "sites": [["Cs", "1a", 0, 0, 0], ["Rb", "1b", 0, 0, 0.5], ["B", "2d", "1/3", "2/3", 0.2247], ["Cl", "2d", "1/3", "2/3", 0.0342], ["Cl", "6g", 0.0265, 0.4214, 0.2876]], "relaxed_in": "r²SCAN+rVV10", "starting_structure": "a calculated one from the Alexandria database"}, "ground_state": {"method": "r²SCAN+rVV10", "program": "dft", "energy_above_hull_meV_per_atom": 19, "band_gap_eV": 6.46, "magnetic_order": "none"}, "notes_on_the_results": {"notes": ["The valence bands are as high at A, to within 0.01 eV.", "The gap with spin–orbit coupling is HSE06's, less the 0.03 eV that the coupling takes from the gap in r²SCAN on this structure."], "on_the_method": {"known_error": "In our tests on 19 halides to which it gave over 6 eV, HSE06 was 2 eV narrower than the measured gap on average."}}, "run_times": {"this_property": ["HSE06 single point with band energies (12 atoms, 18 k-points, bands at 5 k-points): 20 s on 16 vCPUs (Intel Xeon).", "r²SCAN single point, 2 runs (12 atoms): 4 s (36 k-points) and 7 s (150 k-points) on 4 vCPUs (AMD EPYC).", "r²SCAN single point with band energies, 2 runs (12 atoms, 36 k-points): 17 s (bands at 3 k-points) and 21 s (bands at 38 k-points) on 4 vCPUs (Intel Xeon).", "r²SCAN+SOC single point with band energies (12 atoms, 36 k-points, with a search for the band edges over many further k-points): 21 s on 16 vCPUs (Intel Xeon).", "Together these used 14 vCPU-minutes.", "Of these, the runs added for a study of the band edges with spin–orbit coupling (methods run: r²SCAN, r²SCAN+SOC) used 8.9 vCPU-minutes.", "A calculation may also rest on runs that weren't added for it."]}}